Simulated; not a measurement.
{"formula": "FeSiO3", "space_group": "Pbca", "property": "relaxed structure and ground state", "method": {"name": "LDA", "program": "dft", "in_general": "The crystal is relaxed with density functional theory in a plane-wave PAW code, using LDA, the local density approximation, with spin. DFT starts from a learned potential's guess (PET-MAD or PET-OMat) where that lies near the starting structure, and from the starting structure too where the guess goes far. A few collinear magnetic orders are tried wherever a moment survives, and the relaxation keeps the starting symmetry unless such an order lowers it. All this is at 0 K, for perfectly ordered crystals, without zero-point energy, spin–orbit coupling, a Hubbard U or long-range dispersion forces.", "caveats": ["The ground state's runs didn't search the filling of the open d or f shell, so a state of lower energy, perhaps with a gap, may have been missed.", "Its PAW files were made for PBE, and in tests two programs' LDA formation energies typically differed by 0.01 eV per atom, and by 0.02 in oxides."]}, "structure": {"cell": {"a": 5.228, "b": 18.696, "c": 8.629}, "sites": [["Fe", "8c", 0.0913, 0.1248, 0.1756], ["Fe", "8c", 0.0969, 0.1224, 0.458], ["Si", "8c", 0.0934, 0.7199, 0.6584], ["Si", "8c", 0.2068, 0.0342, 0.8373], ["O", "8c", 0.1022, 0.6929, 0.1614], ["O", "8c", 0.1143, 0.685, 0.4885], ["O", "8c", 0.0839, 0.5584, 0.7064], ["O", "8c", 0.1619, 0.192, 0.7562], ["O", "8c", 0.2108, 0.5698, 0.9993], ["O", "8c", 0.2059, 0.5533, 0.3368]], "relaxed_in": "LDA", "starting_structure": "a measured one from the Crystallography Open Database", "before_relaxation": {"space_group": "Pbca", "cell": {"a": 5.239, "b": 18.417, "c": 9.073}, "sites": [["Fe", "8c", 0.1259, 0.1242, 0.1539], ["Fe", "8c", 0.1338, 0.1223, 0.5145], ["Si", "8c", 0.0486, 0.7276, 0.661], ["Si", "8c", 0.211, 0.0268, 0.8346], ["O", "8c", 0.039, 0.6847, 0.166], ["O", "8c", 0.06, 0.6881, 0.5039], ["O", "8c", 0.084, 0.5523, 0.7027], ["O", "8c", 0.182, 0.1977, 0.736], ["O", "8c", 0.193, 0.567, 0.9804], ["O", "8c", 0.215, 0.5611, 0.3374]]}}, "values": {"volume_Å3_per_atom": 10.54, "density_g_per_cm3": 4.16, "formation_energy_eV_per_atom": -2.229, "band_gap_eV": 0.0, "magnetic_order": "antiferromagnetic", "net_spin_moment_μB_per_formula_unit": 0.0, "largest_atomic_spin_moment_μB": 3.31}, "measured": ["Measured at an unlisted temperature: a = 5.239 Å, b = 18.417 Å and c = 9.073 Å (Hugh-Jones et al., Physics and Chemistry of Minerals, 1997; COD 9006422). That crystal was made under high pressure. The relaxed volume is 3.7% smaller. In the measured cell, the relaxed fractional coordinates put the farthest atom 0.55 Å from its measured place."], "notes_on_the_results": {"notes": ["Relaxed FeSiO₃: space group Pbca, 80 atoms in the primitive cell, 10.54 Å³ per atom, 4.16 g/cm³", "Neighbours: Fe1 has 6 O at 2.05 to 2.20 Å and 1 Fe at 2.44 Å [FeO₆ octahedron, angles 83 to 100°]. Fe2 has 4 O at 1.92 to 1.97 Å and 1 Fe at 2.44 Å [FeO₄, with angles of 90 to 160°]. Si1 and Si2 have 4 O at 1.61 to 1.64 Å [SiO₄ tetrahedron, angles 106 to 115°]. O1 and O6 have 1 Si at 1.63 Å and 3 Fe at 1.96 to 2.20 Å. O2 and O5 have 1 Si at 1.61 Å and 2 Fe at 1.92 to 2.11 Å. O3 and O4 have 2 Si at 1.61 to 1.64 Å (135 to 142° apart). The shortest Fe–Si distance is 2.99 Å and Si–Si 3.02 Å.", "DFT ends in this structure from a learned potential's guess, which lay near the starting structure.", "Formation energy: −2.229 eV per atom, from hcp Fe (space group P6_3/mmc; LDA puts this form 160 meV per atom lower than bcc Fe), Si (space group Fd-3m) and O₂ molecules.", "Magnetism: undecided, since the lowest states are too close to rank with confidence. One has a net moment of 2.0 μB per formula unit, and the results here are for another, which is antiferromagnetic, with no net moment. Spins are parallel out to 4.44 Å, and opposed in all of the Fe2–Fe2 pairs at 4.74 Å and in all of the Fe1–Fe2 pairs at 5.09 Å. The spins form alternating (010) layers, 4.7 Å apart. The moments within atomic spheres, whose radii are about 0.4 of each atom's shortest bond and so grow with it, are Fe1 ±3.31, Fe2 ±3.18, O1 ±0.15, O2 ±0.11, O5 ±0.11, O6 ±0.15 μB.", "This is the lowest state found from 84 collinear starts. On the structure relaxed from parallel spins, rougher runs with fewer k-points give the states these energies in meV per Fe, by the share of pairs that are opposed: this order (none of Fe1–Fe2 at 2.44 Å, none at 2.83 Å, all of Fe2–Fe2 at 4.74 Å and all of Fe1–Fe2 at 5.09 Å), −6.1; none of Fe1–Fe2 at 2.44 Å, none at 2.83 Å, all of Fe2–Fe2 at 4.74 Å and none of Fe1–Fe2 at 5.09 Å, −3.2; none of Fe1–Fe2 at 2.44 Å, none at 2.83 Å, half of Fe2–Fe2 at 4.74 Å and half of Fe1–Fe2 at 5.09 Å, −3.1; parallel, 0; all of Fe1–Fe2 at 2.44 Å, none at 2.83 Å, none of Fe2–Fe2 at 4.74 Å and all of Fe1–Fe2 at 5.09 Å, +368. With the full k-points, and relaxed only where that promised a gain, this state lies 5.6 meV per Fe below parallel spins. Relaxing this order promised next to no gain, so its structure is the one to which the parallel start relaxed. The list leaves out further states, from −3.0 up.", "Band gap (LDA): none, or under 0.05 eV, as the valence and conduction bands touch or nearly do. They are at most 0.01 eV apart, and the search goes no further. The density of states at the Fermi level, averaged over about 0.1 eV, is 0.12 per eV per atom."]}, "run_times": {"this_calculation": ["The learned potential PET-OMat, first guess at the structure, which DFT may not use (80 atoms): 17 s on 4 vCPUs (AMD EPYC).", "LDA single point, 91 runs: from 22 s (80 atoms, 24 k-points, light settings) to 7.8 min (160 atoms, 60 k-points, spin-polarised) on 16 vCPUs, summing to 92 min.", "LDA relaxation, 2 runs (spin-polarised): 3.6 min (160 atoms, 12 k-points, 7 steps) and 3.6 min (80 atoms, 40 k-points, 9 steps) on 16 vCPUs.", "LDA single point with band energies, 3 runs (80 atoms, 120 k-points, spin-polarised): from 5.5 min (bands at 92 k-points) to 7.2 min (bands at 17 k-points) on 16 vCPUs, summing to 19 min.", "Together these used 32 vCPU-hours."]}}